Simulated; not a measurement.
{"material": "Li(110) on VC(001) (rock salt structure)", "family": "metal films on conducting carbides and nitrides", "design": {"metal": "Li(110)", "substrate": "VC(001)"}, "interface": "Li(110) on VC(001) (rock salt structure)", "metal_structure": "bcc", "model": "A clean film on a clean face, at 0 K. It is strained to a common cell with at least six of its atoms to a layer, and never to a smaller one or a multiple of that, even where the two lattices match, so it usually meets the face at many different sites. The work of adhesion is the work to part them, or twice the metal's surface energy if that is less. The contact angle follows from it by the Young–Dupré equation.", "method": "r²SCAN+rVV10 with PAW at 450 eV, in the DFT code. The learned potential PET-MAD searched for the face's reconstruction and the film's placing, and DFT relaxed the lowest that it found, with the ceramic's lower half held and the film's outer layers rigid. There is no dipole correction. Each material's crystal and surface energy, and an insulator's band edges, were calculated once beforehand, and aren't among this design's timed runs.", "check_against_measurements": {"summary": "The work of adhesion was compared with published wetting, mostly read at second hand (Samsonov 1980, Xiao 1996, Nicholas 1998, Frage 2002, and others). Nearly all is of liquid drops, whose works were divided by 0.78, the median ratio of the liquids' measured tensions to the calculated surface energies. Only six pairs on these crystals were scored, too few for a verdict. Changes between Ag, Cu, Co and Ni on TiN were 0.89 J/m² off, against 1.68 for predicting none. The one change of substrate was 2.7 J/m² off, against a single doubtful angle for Co on ZrN, so the least change is supported only for a change of metal. On TiN and TiC, Ag, Cu, Co and Sn came out 0.5 to 1.2 J/m² too high. Pairs that reacted in the laboratory or were disputed were left out, though some are allowed here, such as Co on TiC. The angle was not scored, and the height is unchecked. Those six are all on the rock salt structure. Two that were found later, Cu on Mo₂C and Ag on Ti₂SnC, were missed by 0.1 and 0.2 J/m². The second was calculated to wet fully, so its value is just twice silver's surface energy. The other structures are unchecked, as are films of Sb, Bi and compounds.", "properties": {"work of adhesion": {"bar": "missed, with an error in a change of 1.30 J/m² where at most 0.45 was allowed, on 4 independent changes where 8 were needed", "least_change_taken_as_resolved": "1.5 J/m²"}}}, "caution": "Some of these results are doubtful; see the notes after them.", "work_of_adhesion_J_per_m2": 1.1, "work_to_part_J_per_m2": 2.16, "work_to_part_before_sides_relax_J_per_m2": 2.28, "work_to_part_by_PET_MAD_J_per_m2": 1.85, "given_back_as_sides_relax_J_per_m2": {"film": 0.12, "ceramic": 0.01}, "contact_angle_degrees": 0, "metal_surface_energy_J_per_m2": 0.55, "ceramic_surface_energy_mean_of_both_faces_J_per_m2": 1.71, "first_layer_above_highest_ceramic_atom_angstrom": 2.06, "first_layer_to_nearest_ceramic_atom": {"Li–C": {"least_angstrom": 2.06, "mean_angstrom": 2.07, "film_atoms": 10, "film_atoms_near_the_least": 10, "near_means_within_angstrom": 0.35}, "Li–V": {"least_angstrom": 2.98, "mean_angstrom": 3.0, "film_atoms": 10, "film_atoms_near_the_least": 10, "near_means_within_angstrom": 0.35}}, "in_the_top_angstrom_of_a_cell_of_the_bare_face": "1 C and 1 V", "area_angstrom2": 85.6, "film_principal_strains": [0.0185, -0.0149], "angle_as_laid_between_film_shortest_in_plane_bond_and_face_shortest_repeat_degrees": 11.3, "k_mesh": [5, 2, 1], "registry": "Every atom of the first layer ends atop one C of the ceramic, within 0.08 Å sideways.", "structure_relaxed_by_PET_MAD": {"cell_angstrom": [[-5.852, 0.0, 0.0], [-2.926, -14.631, 0.0], [0.0, 0.0, 26.849]], "elements": ["C", "C", "C", "C", "C", "C", "C", "C", "C", "C", "V", "V", "V", "V", "V", "V", "V", "V", "V", "V", "C", "C", "C", "C", "C", "C", "C", "C", "C", "C", "V", "V", "V", "V", "V", "V", "V", "V", "V", "V", "C", "C", "C", "C", "C", "C", "C", "C", "C", "C", "V", "V", "V", "V", "V", "V", "V", "V", "V", "V", "C", "C", "C", "C", "C", "C", "C", "C", "C", "C", "V", "V", "V", "V", "V", "V", "V", "V", "V", "V", "Li", "Li", "Li", "Li", "Li", "Li", "Li", "Li", "Li", "Li", "Li", "Li", "Li", "Li", "Li", "Li", "Li", "Li", "Li", "Li", "Li", "Li", "Li", "Li", "Li", "Li", "Li", "Li", "Li", "Li", "Li", "Li", "Li", "Li", "Li", "Li", "Li", "Li", "Li", "Li"], "positions_angstrom": [[-4.39, -10.242, 5.5], [-4.39, -7.316, 5.5], [-4.39, -4.39, 5.5], [-4.39, -1.464, 5.5], [-7.316, -10.242, 5.5], [-1.464, -7.316, 5.5], [-1.464, -4.39, 5.5], [-1.464, -1.464, 5.5], [-4.39, -13.168, 5.5], [-7.316, -13.168, 5.5], [-5.853, -11.705, 5.676], [-5.853, -8.779, 5.676], [-5.853, -5.853, 5.676], [-5.853, -2.926, 5.676], [-2.927, -11.705, 5.676], [-2.927, -8.779, 5.676], [-2.927, -5.853, 5.676], [-2.927, -2.926, 5.676], [-2.927, -0.0, 5.676], [-0.0, -0.0, 5.676], [-5.852, -11.705, 7.616], [-5.852, -8.778, 7.616], [-5.852, -5.852, 7.616], [-5.852, -2.926, 7.616], [-2.926, -11.705, 7.616], [-2.926, -8.778, 7.616], [-2.926, -5.852, 7.616], [-2.926, -2.926, 7.616], [-2.926, 0.0, 7.616], [-0.0, 0.0, 7.616], [-4.389, -10.242, 7.616], [-4.389, -7.316, 7.616], [-4.389, -4.389, 7.616], [-4.389, -1.463, 7.616], [-7.316, -10.242, 7.616], [-1.463, -7.316, 7.616], [-1.463, -4.389, 7.616], [-1.463, -1.463, 7.616], [-4.389, -13.168, 7.616], [-7.316, -13.168, 7.616], [-4.389, -10.244, 9.691], [-4.392, -7.318, 9.691], [-4.393, -4.392, 9.69], [-4.389, -1.465, 9.69], [-7.314, -10.244, 9.691], [-1.466, -7.318, 9.69], [-1.466, -4.392, 9.689], [-1.463, -1.465, 9.688], [-4.386, -13.17, 9.69], [-7.312, -13.17, 9.69], [-5.851, -11.705, 9.655], [-5.855, -8.778, 9.656], [-5.857, -5.853, 9.653], [-5.856, -2.925, 9.65], [-2.924, -11.704, 9.654], [-2.928, -8.778, 9.656], [-2.931, -5.852, 9.654], [-2.929, -2.926, 9.655], [-2.924, 0.002, 9.652], [0.001, 0.002, 9.654], [-5.849, -11.703, 11.827], [-5.856, -8.778, 11.828], [-5.861, -5.852, 11.828], [-5.858, -2.925, 11.827], [-2.923, -11.705, 11.828], [-2.93, -8.778, 11.828], [-2.935, -5.852, 11.829], [-2.931, -2.926, 11.822], [-2.923, 0.001, 11.833], [0.002, 0.0, 11.826], [-4.389, -10.242, 11.622], [-4.397, -7.317, 11.622], [-4.402, -4.39, 11.619], [-4.388, -1.463, 11.619], [-7.314, -10.24, 11.622], [-1.471, -7.316, 11.622], [-1.473, -4.391, 11.618], [-1.463, -1.462, 11.617], [-4.38, -13.166, 11.62], [-7.304, -13.166, 11.621], [-3.048, -2.976, 13.845], [-0.158, -2.869, 13.86], [-5.672, 0.06, 13.85], [-3.065, -5.865, 13.866], [-5.996, -5.835, 13.866], [-5.805, -11.733, 13.87], [-2.948, -8.767, 13.866], [-5.874, -8.782, 13.872], [-5.652, -14.677, 13.87], [-8.732, -11.67, 13.864], [-4.857, -4.15, 16.286], [-3.138, -1.63, 16.419], [-0.321, -1.293, 16.423], [-4.583, -7.059, 16.323], [-1.889, -4.489, 16.349], [-7.242, -10.483, 16.338], [-4.351, -9.996, 16.356], [-1.619, -7.506, 16.36], [-6.996, -13.425, 16.305], [-4.111, -12.983, 16.352], [-3.915, -4.338, 18.892], [-1.282, -2.875, 18.892], [-4.5, -1.412, 18.892], [-3.33, -7.264, 18.892], [-6.549, -5.801, 18.892], [-5.378, -11.653, 18.892], [-2.745, -10.19, 18.892], [-5.964, -8.727, 18.892], [-4.793, -14.58, 18.892], [-8.012, -13.116, 18.892], [-5.525, -3.606, 21.349], [-2.891, -2.143, 21.349], [-0.258, -0.68, 21.349], [-4.939, -6.532, 21.349], [-2.306, -5.069, 21.349], [-6.988, -10.922, 21.349], [-4.354, -9.459, 21.349], [-1.721, -7.996, 21.349], [-6.402, -13.848, 21.349], [-3.769, -12.385, 21.349]]}, "structure_relaxed_by_DFT": {"cell_angstrom": [[-5.852, 0.0, 0.0], [-2.926, -14.631, 0.0], [0.0, 0.0, 26.849]], "elements": ["C", "C", "C", "C", "C", "C", "C", "C", "C", "C", "V", "V", "V", "V", "V", "V", "V", "V", "V", "V", "C", "C", "C", "C", "C", "C", "C", "C", "C", "C", "V", "V", "V", "V", "V", "V", "V", "V", "V", "V", "C", "C", "C", "C", "C", "C", "C", "C", "C", "C", "V", "V", "V", "V", "V", "V", "V", "V", "V", "V", "C", "C", "C", "C", "C", "C", "C", "C", "C", "C", "V", "V", "V", "V", "V", "V", "V", "V", "V", "V", "Li", "Li", "Li", "Li", "Li", "Li", "Li", "Li", "Li", "Li", "Li", "Li", "Li", "Li", "Li", "Li", "Li", "Li", "Li", "Li", "Li", "Li", "Li", "Li", "Li", "Li", "Li", "Li", "Li", "Li", "Li", "Li", "Li", "Li", "Li", "Li", "Li", "Li", "Li", "Li"], "positions_angstrom": [[-4.39, -10.242, 5.5], [-4.39, -7.316, 5.5], [-4.39, -4.39, 5.5], [-4.39, -1.464, 5.5], [-7.316, -10.242, 5.5], [-1.464, -7.316, 5.5], [-1.464, -4.39, 5.5], [-1.464, -1.464, 5.5], [-4.39, -13.168, 5.5], [-7.316, -13.168, 5.5], [-5.853, -11.705, 5.676], [-5.853, -8.779, 5.676], [-5.853, -5.853, 5.676], [-5.853, -2.926, 5.676], [-2.927, -11.705, 5.676], [-2.927, -8.779, 5.676], [-2.927, -5.853, 5.676], [-2.927, -2.926, 5.676], [-2.927, -0.0, 5.676], [-0.0, -0.0, 5.676], [-5.852, -11.705, 7.616], [-5.852, -8.778, 7.616], [-5.852, -5.852, 7.616], [-5.852, -2.926, 7.616], [-2.926, -11.705, 7.616], [-2.926, -8.778, 7.616], [-2.926, -5.852, 7.616], [-2.926, -2.926, 7.616], [-2.926, 0.0, 7.616], [0.0, 0.0, 7.616], [-4.389, -10.242, 7.616], [-4.389, -7.316, 7.616], [-4.389, -4.389, 7.616], [-4.389, -1.463, 7.616], [-7.316, -10.242, 7.616], [-1.463, -7.316, 7.616], [-1.463, -4.389, 7.616], [-1.463, -1.463, 7.616], [-4.389, -13.168, 7.616], [-7.316, -13.168, 7.616], [-4.389, -10.241, 9.715], [-4.391, -7.316, 9.715], [-4.392, -4.39, 9.713], [-4.389, -1.462, 9.712], [-7.315, -10.241, 9.715], [-1.465, -7.316, 9.715], [-1.465, -4.39, 9.713], [-1.463, -1.462, 9.711], [-4.388, -13.166, 9.713], [-7.314, -13.167, 9.713], [-5.851, -11.705, 9.64], [-5.853, -8.778, 9.641], [-5.855, -5.854, 9.639], [-5.855, -2.927, 9.638], [-2.925, -11.705, 9.64], [-2.927, -8.778, 9.641], [-2.928, -5.854, 9.64], [-2.926, -2.927, 9.64], [-2.924, 0.002, 9.639], [0.0, 0.001, 9.639], [-5.851, -11.705, 11.79], [-5.854, -8.779, 11.793], [-5.856, -5.852, 11.789], [-5.854, -2.926, 11.783], [-2.925, -11.704, 11.79], [-2.928, -8.779, 11.79], [-2.93, -5.853, 11.79], [-2.928, -2.926, 11.783], [-2.924, -0.0, 11.786], [0.002, 0.0, 11.785], [-4.388, -10.24, 11.637], [-4.394, -7.315, 11.637], [-4.395, -4.39, 11.634], [-4.388, -1.463, 11.631], [-7.314, -10.242, 11.637], [-1.468, -7.317, 11.637], [-1.468, -4.391, 11.633], [-1.462, -1.463, 11.631], [-4.385, -13.166, 11.634], [-7.311, -13.168, 11.635], [-2.954, -2.97, 13.842], [-0.051, -2.888, 13.844], [-5.792, 0.039, 13.846], [-2.988, -5.876, 13.862], [-5.926, -5.831, 13.861], [-5.808, -11.711, 13.865], [-2.935, -8.784, 13.861], [-5.864, -8.772, 13.871], [-5.768, -14.653, 13.852], [-8.741, -11.69, 13.863], [-4.9, -4.053, 16.278], [-3.083, -1.666, 16.401], [-0.288, -1.266, 16.404], [-4.591, -6.93, 16.311], [-1.905, -4.582, 16.34], [-7.212, -10.61, 16.326], [-4.336, -9.888, 16.337], [-1.616, -7.626, 16.34], [-6.996, -13.518, 16.277], [-4.123, -12.919, 16.331], [-3.916, -4.342, 18.834], [-1.283, -2.878, 18.834], [-4.502, -1.415, 18.834], [-3.331, -7.268, 18.834], [-6.55, -5.805, 18.834], [-5.38, -11.657, 18.834], [-2.746, -10.194, 18.834], [-5.965, -8.731, 18.834], [-4.794, -14.583, 18.834], [-8.013, -13.12, 18.834], [-5.526, -3.61, 21.29], [-2.892, -2.147, 21.29], [-0.259, -0.684, 21.29], [-4.941, -6.536, 21.29], [-2.307, -5.073, 21.29], [-6.989, -10.925, 21.29], [-4.356, -9.462, 21.29], [-1.722, -7.999, 21.29], [-6.404, -13.852, 21.29], [-3.77, -12.388, 21.29]]}, "work_of_adhesion_is_capped": "The calculated work to part is larger than the metal's own work of cohesion, so the work of adhesion is the latter. The work to part is the interface's, and a margin of under about 0.1 J/m² doesn't settle which would break first.", "notes_on_the_results": {"warnings": ["The first layer's atoms have moved sideways against one another by 1.1 Å in rms, so that layer has turned or rearranged under the rest of the film, and the results are for that structure. In PET-MAD this placing takes 1.85 J/m² to part, against a median of 1.84 for all 16.", "Relaxed from where they part, the two sides would give 2.21 J/m². The work to part is less, since a side lies lower when it's relaxed as it was first made."]}, "run_times": ["search of a film's placings with PET-MAD (120 atoms): 64 s on 16 vCPUs (Intel Xeon).", "r²SCAN+rVV10 relaxation of a slab, 5 runs (40 to 120 atoms): 22 to 187 s each on 16 vCPUs (AMD EPYC, Intel Xeon)."]}